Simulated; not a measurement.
{"material": "amorphous Zr₆₂Cu₃₈", "family": "amorphous metals", "design": {"base": "Cu", "second": "Zr", "second_percent": 62, "third": null, "third_percent": 0, "fourth": null, "fourth_percent": 0}, "nominal_atomic_percent": {"Cu": 38.0, "Zr": 62.0}, "method": "One cell of this glass, which learned potentials quenched from the melt and DFT then relaxed. One cell's values scatter about the glass's. So fast a quench leaves more disorder than a real glass has, and the composition may really crystallise or unmix. VASP then calculated the cells in r²SCAN at one k-point, without spin. A cell counts as relaxed if no force is over 0.15 eV/Å. For the moduli, our DFT code relaxed the atoms of this cell further, to a tolerance of 0.01 eV/Å, in r²SCAN at one k-point, at VASP's volume and with spin treated as in VASP. Atoms moved by up to 0.72 Å, so the moduli are of a slightly different structure from the other values'. Our DFT code then relaxed the atoms again under each of six strains, at ±1%. A cell gives no moduli if an atom then moves by over 0.15 Å. One k-point is coarse for a metal, so a finer mesh could move the moduli either way. The moduli are Voigt's averages, an upper bound. Neighbours are counted within the mean of their solid-angle shells, and their means are over the atoms. The mean bond length is over all those pairs. The check against measurements used each kind of bond's median instead, and not this mean. The formation energy is from the elements' crystals and molecules, whose runs had their own cutoff and k-meshes, with no correction.", "check_against_measurements": {"summary": "Against measurements on amorphous metals, this method's mean error, and its root-mean-square error in a change, were: density 3% high and 9% (31 cases); Young's modulus 9% low and 17% (58 cases, and 2 with no value). Over amorphous materials of all sorts, they were 1% high and 2% for 50 bond lengths, and 1% high and 13% for 53 coordination numbers. No formation energy or thermal conductivity was compared. Magnetisations were compared almost only for alloys rich in Fe, Co and Ni. The spins start parallel, so a dilute alloy can keep a moment here and really be no ferromagnet, as Co₄₅Y₅₅ did, with 0.12 T. Moduli for which DFT relaxed the atoms under strain, as here, weren't compared with measurements. In those that were, a learned potential proposed how the atoms shift, which relaxes them less fully, and so gives stiffer values. So this record's method is probably further below measured moduli, on average, than that comparison shows.", "properties": {"density": {"bar": "missed, with an error in a change of 9%, against a bar of 5.5% and 80% for predicting no change", "least_change_taken_as_resolved": "10%"}, "Young's modulus": {"bar": "unchecked", "least_change_taken_as_resolved": "22%"}}}, "atoms_in_the_cell": {"Cu": 38, "Zr": 62}, "density_g_per_cm3": 7.116, "youngs_modulus_gpa": 54.941, "mean_coordination": 11.94, "mean_bond_length_angstrom": 3.018, "formation_energy_ev_per_atom": -0.016, "bulk_modulus_gpa": 104.224, "shear_modulus_gpa": 19.453, "failures": [], "structure_from_the_learned_potential": {"cubic_cell_side_angstrom": 12.356, "positions_angstrom": {"Cu": [[9.612, 2.35, 9.858], [9.235, 2.075, 3.617], [5.824, 3.432, 4.138], [1.555, 8.205, 11.468], [11.447, 5.032, 5.664], [11.447, 2.558, 4.895], [11.973, 5.723, 1.157], [8.269, 4.426, 2.086], [3.61, 3.293, 5.761], [4.814, 6.886, 1.683], [9.59, 5.45, 7.147], [10.95, 0.024, 0.246], [3.71, 10.511, 3.68], [6.111, 9.565, 7.986], [5.758, 4.471, 1.965], [3.489, 10.318, 7.58], [5.84, 1.122, 11.683], [9.586, 5.424, 0.271], [11.91, 7.472, 6.493], [12.265, 8.281, 1.042], [11.09, 9.37, 4.968], [0.889, 4.265, 4.224], [8.284, 3.341, 11.876], [11.942, 9.521, 10.023], [11.955, 2.7, 9.365], [1.641, 9.372, 2.746], [8.93, 7.587, 11.314], [5.874, 3.577, 11.955], [7.477, 4.206, 7.536], [9.516, 2.009, 1.154], [6.123, 10.842, 11.384], [4.976, 3.217, 7.941], [3.816, 4.754, 0.438], [2.642, 11.69, 5.548], [5.977, 8.242, 5.683], [8.998, 9.5, 3.542], [0.49, 11.381, 4.429], [1.707, 1.654, 9.289]], "Zr": [[2.08, 6.717, 1.299], [4.551, 1.129, 4.032], [4.216, 7.689, 7.726], [8.486, 10.206, 9.47], [6.535, 1.822, 6.398], [10.219, 7.822, 8.662], [7.026, 2.499, 9.565], [6.979, 2.118, 1.86], [11.901, 5.266, 8.5], [11.659, 1.219, 2.446], [3.442, 1.065, 7.343], [5.271, 5.353, 6.044], [3.508, 12.199, 11.444], [3.799, 6.811, 11.034], [2.215, 12.087, 2.112], [5.784, 5.313, 9.479], [7.203, 9.08, 0.736], [8.255, 4.203, 4.924], [0.962, 10.6, 12.2], [5.321, 11.164, 5.956], [1.021, 3.214, 6.971], [6.89, 6.603, 3.412], [8.685, 0.152, 7.834], [9.612, 7.134, 5.053], [1.038, 1.379, 11.922], [8.393, 0.331, 11.421], [7.387, 0.047, 4.264], [0.223, 7.149, 3.683], [11.099, 3.418, 11.917], [3.653, 7.808, 4.137], [1.986, 6.097, 6.019], [3.805, 9.662, 10.213], [1.453, 9.327, 5.927], [10.725, 4.472, 3.048], [1.234, 3.511, 1.638], [6.913, 5.978, 0.133], [11.087, 10.388, 7.507], [1.558, 11.286, 9.078], [8.96, 5.194, 9.864], [10.07, 2.753, 7.205], [0.202, 0.476, 6.924], [1.426, 4.573, 11.015], [3.903, 2.167, 1.217], [3.526, 4.751, 3.38], [6.321, 9.64, 3.453], [3.916, 9.319, 1.011], [6.496, 8.068, 10.284], [5.607, 11.827, 1.574], [8.785, 11.723, 1.962], [10.177, 9.858, 11.957], [2.909, 4.974, 8.459], [9.705, 7.482, 1.898], [10.277, 12.241, 4.985], [8.265, 9.881, 6.178], [1.68, 1.649, 4.396], [11.175, 0.068, 9.875], [3.843, 2.741, 10.425], [5.803, 12.104, 9.004], [11.45, 10.349, 2.48], [7.467, 7.036, 7.483], [1.311, 7.786, 8.841], [11.558, 6.776, 11.183]]}}, "structure_relaxed_by_dft": {"cubic_cell_side_angstrom": 12.349, "positions_angstrom": {"Cu": [[9.626, 2.454, 9.802], [9.145, 2.051, 3.601], [5.882, 3.401, 4.1], [1.612, 8.107, 11.492], [11.4, 5.047, 5.705], [11.43, 2.608, 4.836], [11.993, 5.693, 1.183], [8.219, 4.276, 1.979], [3.687, 3.289, 5.783], [4.803, 6.786, 1.896], [9.526, 5.44, 7.191], [10.985, 0.005, 0.268], [3.859, 10.496, 3.521], [6.051, 9.539, 7.97], [5.686, 4.396, 1.931], [3.462, 10.324, 7.569], [5.816, 1.126, 11.695], [9.526, 5.481, 0.324], [11.917, 7.446, 6.511], [12.318, 8.25, 1.066], [11.069, 9.377, 5.001], [0.791, 4.388, 4.172], [8.294, 3.354, 11.855], [12.052, 9.547, 9.864], [12.008, 2.702, 9.406], [1.713, 9.346, 2.668], [8.969, 7.634, 11.336], [5.891, 3.633, 11.934], [7.486, 4.15, 7.617], [9.484, 2.042, 1.181], [6.005, 10.867, 11.377], [5.036, 3.222, 7.946], [3.768, 4.736, 0.462], [2.65, 11.666, 5.371], [6.011, 8.202, 5.651], [9.008, 9.559, 3.633], [0.428, 11.422, 4.445], [1.761, 1.73, 9.278]], "Zr": [[2.132, 6.7, 1.396], [4.483, 1.139, 4.002], [4.169, 7.615, 7.766], [8.468, 10.272, 9.536], [6.432, 1.742, 6.398], [10.232, 7.858, 8.626], [7.061, 2.389, 9.597], [6.881, 2.04, 1.76], [11.757, 5.25, 8.545], [11.577, 1.18, 2.524], [3.427, 1.066, 7.285], [5.301, 5.405, 5.997], [3.481, 12.265, 11.404], [3.812, 6.774, 10.969], [2.115, 12.078, 2.166], [5.871, 5.334, 9.5], [7.473, 9.283, 0.603], [8.243, 4.094, 5.058], [1.063, 10.535, 12.14], [5.258, 11.051, 5.846], [1.078, 3.317, 6.963], [7.101, 6.334, 3.385], [8.71, 0.221, 7.778], [9.589, 7.139, 5.085], [0.941, 1.283, 11.922], [8.433, 0.289, 11.516], [7.289, 0.008, 4.185], [0.192, 7.162, 3.732], [11.079, 3.435, 11.909], [3.605, 7.915, 4.188], [2.037, 6.147, 5.979], [3.731, 9.647, 10.172], [1.392, 9.381, 6.024], [10.557, 4.612, 3.093], [1.115, 3.444, 1.67], [6.841, 6.107, 0.224], [11.033, 10.457, 7.485], [1.55, 11.375, 9.071], [8.916, 5.262, 9.934], [10.146, 2.765, 7.166], [0.222, 0.518, 6.912], [1.408, 4.529, 10.962], [3.786, 2.147, 1.223], [3.501, 4.703, 3.436], [6.368, 9.33, 3.326], [4.087, 9.185, 0.927], [6.506, 8.142, 10.323], [5.553, 11.746, 1.632], [8.783, 11.72, 2.009], [10.399, 9.869, 11.812], [2.965, 4.949, 8.432], [9.765, 7.548, 1.945], [10.223, 12.191, 4.978], [8.211, 9.94, 6.271], [1.648, 1.759, 4.425], [11.108, 0.109, 9.82], [3.907, 2.791, 10.403], [5.734, 12.049, 8.965], [11.488, 10.317, 2.438], [7.484, 7.075, 7.499], [1.295, 7.685, 8.798], [11.577, 6.786, 11.195]]}}, "run_times": ["melt and quench on the learned potential PET-MAD-S 1.6, 6 runs (100 atoms): 7,660 to 9,218 s each on 4 vCPUs (AMD EPYC).", "tight r²SCAN relaxation in our DFT code, 6 runs (100 atoms): 47 to 159 s each on 16 vCPUs (AMD EPYC).", "r²SCAN relaxations in our DFT code at a strain of each sign, 28 runs (100 atoms): 79 to 239 s each on 16 vCPUs (AMD EPYC, Intel Xeon)."]}